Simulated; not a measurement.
{"formula": "CaSnGe2O6", "space_group": "C2/c", "property": "Bader charges", "method": {"name": "r²SCAN, with Bader's analysis of the density", "program": "our DFT code", "known_error": "In our tests on over 100 crystals, our DFT code's and VASP's mean charges of an element differed by 0.01 e in the median, and by about 0.3 e at most, in perchlorates, where our DFT code's match a calculation with all the electrons."}, "notes": ["A Bader charge is not an oxidation state: in a salt it's usually smaller, and in an alloy it also counts how the atoms share the space.", "Our own script averages the atoms' charges, and gives any maximum of the density on a bond between two like atoms of a non-metal or metalloid to those atoms.", "The values leave out spin–orbit coupling.", "The remaining notes are on the crystal's structure and ground state.", "The gap in r²SCAN is typically 20 to 30% too narrow, by our tests."], "values": {"mean_charges_e": {"Ca": 1.64, "Sn": 1.46, "Ge": 2.45, "O": -1.34}, "mean_basin_volumes_Å3": {"Ca": 12.1, "Sn": 20.9, "Ge": 8.3, "O": 15.5}}, "structure": {"cell": {"a": 10.773, "b": 9.834, "c": 5.552, "beta": 103.75}, "sites": [["Ca", "4e", 0, 0.167, 0.25], ["Sn", "4e", 0, 0.6148, 0.25], ["Ge", "8f", 0.2143, 0.1056, 0.77], ["O", "8f", 0.1051, 0.2292, 0.6371], ["O", "8f", 0.134, 0.3319, 0.1375], ["O", "8f", 0.1627, -0.0155, 0.5122]], "relaxed_in": "r²SCAN", "starting_structure": "a calculated one from the Alexandria database"}, "ground_state": {"method": "r²SCAN", "program": "our DFT code", "energy_above_hull_meV_per_atom": 105, "magnetic_order": "none"}, "run_times": {"this_property": ["Our DFT code, r²SCAN single point with Bader charges (20 atoms, 144 k-points): 14 s on 16 vCPUs (AMD EPYC)."]}}